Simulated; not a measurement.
{"formula": "MgSc4S5", "space_group": "I4/m", "property": "orbital make-up of the electronic states", "method": {"name": "r²SCAN, with Löwdin's projections of the states", "program": "our DFT code", "known_error": "In our tests on 61 crystals, our DFT code and VASP agreed within 0.05 eV on a centre and 1 point on a share nine times in ten, but another choice of orbitals often changes a share by 10 to 60% of itself, and typically moves a centre by 0.1 eV, or by 0.3 for an early metal's d and 0.7 for a metal's p."}, "notes": ["Our DFT code projects the states on free atoms' orbitals, made orthogonal by Löwdin's method, and our own script averages over energy, so counts and shares are approximate.", "A shell's centre is the mean energy of the middle 80% of its filled states, over all its element's atoms, and its marks are the means around their 10% and 90% points. Its count includes its share of the bonds, so a formally empty shell has one too.", "Energies are from the Fermi level, and states are counted down to −17 eV. A shell may have gaps between its marks, so its centre is a mean and needn't be a level. Weight in a distant band can pull a mark far out, and the centre too.", "Densities of states are of both spins, and are converged to about 5%, except beside narrow peaks and in dips. Those at the Fermi level are averaged over about 0.1 eV, so beside a steep edge they take in its tail.", "The rest of the states lies in shells that aren't named, such as most elements' outer s, or in no orbital, as between the atoms. Most metals' empty p shells aren't projected on, so their neighbours' counts and shares take in part of that weight.", "The d shell of Sc is wide enough to take in part of the neighbours' states, so its weight in the filled states and at the Fermi level can be too high."], "values": {"filled_shells": {"Sc 3d": {"electrons_per_atom": 2.0, "centre_eV": null, "lower_mark_eV": null, "upper_mark_eV": -0.2}, "S 3p": {"electrons_per_atom": 4.9, "centre_eV": -5.64, "lower_mark_eV": -7.2, "upper_mark_eV": -4.4}}, "states_at_the_fermi_level_per_eV_per_atom": 0.45, "mean_states_per_eV_per_atom_in_ranges_from_the_fermi_level": {"−1.5 to 0 eV": 0.25, "−0.3 to 0 eV": 0.38, "0 to 0.3 eV": 0.53, "0 to 1.5 eV": 0.9}, "shares_at_the_fermi_level_percent": {"Sc 3d": 84, "S 3p": 7, "the rest": 9}, "states_at_the_fermi_level_per_eV_per_atom_of_its_element": {"Sc 3d": 0.95, "S 3p": 0.059}}, "structure": {"cell": {"a": 8.239, "c": 5.208}, "sites": [["Mg", "2a", 0, 0, 0], ["Sc", "8h", 0.198, 0.3992, 0], ["S", "2b", 0, 0, 0.5], ["S", "8h", 0.097, 0.7058, 0]], "relaxed_in": "r²SCAN", "starting_structure": "a calculated one from the Alexandria database"}, "ground_state": {"method": "r²SCAN", "program": "our DFT code", "energy_above_hull_meV_per_atom": 49, "magnetic_order": "none"}, "notes_on_the_results": {"notes": ["Part of Sc 3d lies far down, among the s bands, which pull its lower mark down to −10.2 eV, and can pull its centre too, which comes out at −3.63 eV, so neither is given as a value.", "Within 1.5 eV of the Fermi level the density of states, per eV and atom and averaged over about 0.1 eV, is highest (1.57) at the upper end of that range. Within 1.5 eV of the Fermi level it is lowest (0.096) at the lower end of that range."]}, "run_times": {"this_property": ["Our DFT code, r²SCAN single point with density of states (10 atoms, 8×8×8 k-mesh, 15×15×15 k-mesh for the density of states): 34 s on 16 vCPUs (AMD EPYC)."]}}